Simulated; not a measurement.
{"formula": "Cs3Pu2Br9", "space_group": "P-3m1", "property": "Bader charges", "method": {"name": "r²SCAN+U (U = 1 eV on Pu), with Bader's analysis of the density", "program": "our DFT code", "known_error": "In our tests on over 100 crystals, our DFT code's and VASP's mean charges of an element differed by 0.01 e in the median, and by about 0.3 e at most, in perchlorates, where our DFT code's match a calculation with all the electrons."}, "notes": ["Sites are numbered by element in the order of the structure's list, and are given only where an element's atoms differ by 0.05 e or more.", "A Bader charge is not an oxidation state: in a salt it's usually smaller, and in an alloy it also counts how the atoms share the space.", "Our own script averages the atoms' charges, and gives any maximum of the density on a bond between two like atoms of a non-metal or metalloid to those atoms.", "The values leave out spin–orbit coupling.", "The remaining notes are on the crystal's structure and ground state.", "With spin–orbit coupling a gap in r²SCAN+U is usually too narrow, so it needn't be nearer the real one than the gap without.", "r²SCAN+U can choose the wrong magnetic order, or give one to a crystal that really has none."], "caution": "The crystal's structure or ground state is in some doubt; see the notes after the results.", "structure": {"cell": {"a": 8.027, "c": 10.081}, "sites": [["Cs", "1a", 0, 0, 0], ["Cs", "2d", "1/3", "2/3", 0.3583], ["Pu", "2d", "1/3", "2/3", 0.8165], ["Br", "3e", 0.5, 0, 0], ["Br", "6i", 0.1643, 0.8357, 0.6693]], "relaxed_in": "r²SCAN+U (U = 1 eV on Pu)", "starting_structure": "a calculated one, made by putting other elements into a structure from the Materials Project or the Crystallography Open Database and relaxing it with the learned potential PET-OMat"}, "values": {"mean_charges_e": {"Cs": 0.88, "Pu": 1.91, "Br": -0.72}, "charges_of_unlike_sites_e": {"Br1": -0.75, "Br2": -0.7}, "mean_basin_volumes_Å3": {"Cs": 42.7, "Pu": 21.2, "Br": 42.9}}, "ground_state": {"method": "r²SCAN+U", "program": "our DFT code", "energy_above_hull_meV_per_atom": 24, "magnetic_order": "antiferromagnetic"}, "notes_on_the_results": {"notes": ["The remaining notes are on the crystal's structure and ground state.", "Another structure of this formula, one from Alexandria in space group R-3c, lies 13 meV per atom below the crystal.", "The ground state's moments on plutonium are the spins alone, without the orbital moments that spin–orbit coupling brings. The real moments on plutonium, and their order, may be quite different, or they may vanish.", "An order of the f orbitals strains the crystal by up to 0.3% and shifts atoms by up to 0.05 Å, which is averaged out in the structure that is given."]}, "run_times": {"this_property": ["Our DFT code, r²SCAN+U single point with Bader charges (28 atoms, 45 k-points, spin-polarised): 1.8 min on 16 vCPUs (Intel Xeon)."]}}